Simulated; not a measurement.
{"material": "amorphous Sb₂₃Ge₆In₆Te₆₅", "family": "selector and phase-change alloys", "design": {"base": "Te", "second": "Ge", "second_percent": 6, "third": "Sb", "third_percent": 23, "fourth": "In", "fourth_percent": 6}, "nominal_atomic_percent": {"Ge": 6.0, "In": 6.0, "Sb": 23.0, "Te": 65.0}, "method": "One cell of this glass, which learned potentials quenched from the melt and DFT then relaxed. One cell's values scatter about the glass's. The melts were cooled under a load, which was chosen to bring six trial glasses near their measured densities. So fast a quench leaves more disorder than a real glass has, and the composition may really crystallise or unmix. VASP then calculated the cells in r²SCAN+rVV10 at one k-point, without spin. A cell counts as relaxed if no force is over 0.15 eV/Å. A learned potential proposes how the ions follow a strain or a field, and directions in which it slides are pinned. That can leave one cell's modulus a fifth too high. The moduli are Voigt's averages, an upper bound. Neighbours are counted within 0.4 Å of the sum of their covalent radii but not across four-membered rings, and their means are over the atoms. The mean bond length averages each kind of bond's median. The formation energy is from the elements' crystals and molecules, whose runs had their own cutoff and k-meshes, with no correction. The electrons' responses are plain r²SCAN's. The spectrum is of independent electrons on a finer mesh, with the empty bands raised by HSE06's shift. Tauc's line is fitted where α is 100,000 to 400,000 per cm. The index is at 1550 nm, from that spectrum alone. The index leaves out the defects' absorption, below the Tauc gap or under 0.25 eV in r²SCAN. A nearly gapless cell's index can be a fifth from the others'.", "check_against_measurements": {"summary": "Against measurements on chalcogenide films and glasses, this method's mean error, and its root-mean-square error in a change, were: density 3% low and 4% (32 cases, and 1 with no value); Young's modulus 14% low and 20% (32 cases); index 7% high and 11% (18 cases); dielectric constant κ 4% high and 24% (8 cases, and 2 with no value); Tauc gap 22% low and 29% (27 cases). Over amorphous materials of all sorts, they were 1% high and 2% for 50 bond lengths, and 1% high and 13% for 53 coordination numbers. Between like materials the Tauc gap did no better than predicting no change. There were too few cases to judge dielectric constant κ. No formation energy or thermal conductivity was compared.", "properties": {"density": {"bar": "met", "least_change_taken_as_resolved": "10%"}, "Young's modulus": {"bar": "missed, with an error in a change of 20%, against a bar of 13% and 44% for predicting no change", "least_change_taken_as_resolved": "22%"}, "refractive index": {"bar": "missed, with an error in a change of 11%, against a bar of 3.5% and 22% for predicting no change", "least_change_taken_as_resolved": "13%"}, "mean bond length": {"bar": "missed, with an error in a change of 2.7% among films, against a bar of 2% and 22% for predicting no change", "least_change_taken_as_resolved": "4%"}, "mean coordination number": {"bar": "missed, with an error in a change of 13% (15% among films), against a bar of 10% and 69% for predicting no change", "least_change_taken_as_resolved": "17%"}}, "failed": {"Tauc gap, between like materials": "an error in a change of 29%, against a bar of 9% and 24% for predicting no change"}}, "atoms_in_the_cell": {"Ge": 6, "In": 6, "Sb": 22, "Te": 63}, "density_g_per_cm3": 5.748, "youngs_modulus_gpa": 21.898, "mean_coordination": 2.948, "mean_bond_length_angstrom": 2.883, "formation_energy_ev_per_atom": -0.036, "refractive_index": 4.8, "tauc_gap_ev": 0.676, "bulk_modulus_gpa": 17.283, "shear_modulus_gpa": 8.495, "hse06_gap_between_levels_at_gamma_ev": 0.666, "failures": ["It gave no response to a field. Its Born charges missed their sum rule by over 0.1 e an atom, as a stalled run's can, and it is left out."], "structure_from_the_learned_potential": {"cubic_cell_side_angstrom": 14.847, "positions_angstrom": {"Ge": [[5.893, 13.177, 14.249], [10.81, 6.971, 4.238], [5.116, 3.966, 9.389], [12.578, 1.091, 6.73], [6.964, 7.006, 8.869], [12.317, 4.948, 6.823]], "In": [[7.115, 13.536, 10.817], [11.268, 4.511, 13.106], [0.683, 2.295, 9.038], [13.931, 14.141, 11.444], [13.467, 5.857, 1.272], [10.72, 9.525, 1.48]], "Sb": [[6.278, 0.562, 3.568], [5.186, 9.808, 12.163], [8.482, 2.062, 12.345], [13.041, 10.287, 12.315], [2.273, 12.921, 0.636], [3.296, 6.341, 13.714], [10.286, 11.771, 4.422], [1.192, 5.696, 6.009], [2.017, 8.964, 1.387], [3.483, 1.022, 11.768], [14.488, 13.186, 5.94], [14.019, 11.283, 2.845], [9.913, 2.614, 4.616], [8.129, 13.299, 6.739], [1.324, 2.995, 2.302], [6.016, 4.246, 5.458], [10.773, 11.954, 9.523], [7.559, 3.982, 1.477], [4.585, 0.669, 7.605], [4.429, 12.108, 5.384], [0.275, 2.895, 13.158], [14.524, 9.98, 8.479]], "Te": [[11.598, 12.837, 12.357], [12.172, 8.928, 10.007], [12.586, 4.284, 4.316], [9.156, 10.608, 7.365], [5.057, 3.299, 2.771], [8.788, 10.794, 13.405], [8.282, 10.709, 10.571], [9.616, 4.724, 10.85], [0.594, 13.887, 2.686], [13.26, 1.964, 10.718], [1.594, 8.24, 9.692], [6.044, 6.792, 12.968], [8.495, 5.19, 4.22], [4.453, 12.725, 12.1], [9.052, 9.204, 3.74], [10.934, 1.837, 13.797], [3.802, 10.048, 9.491], [2.324, 14.662, 9.453], [9.849, 8.129, 14.09], [0.375, 11.563, 10.953], [6.363, 3.11, 13.788], [0.204, 1.766, 6.289], [7.358, 1.47, 6.173], [6.386, 10.678, 0.245], [8.81, 1.35, 2.141], [14.39, 7.366, 13.869], [12.913, 8.333, 2.719], [10.982, 2.889, 7.791], [12.668, 10.896, 5.773], [3.478, 14.714, 4.943], [3.904, 10.936, 2.192], [11.652, 0.057, 4.562], [2.351, 3.626, 11.032], [1.768, 11.869, 7.248], [13.612, 2.913, 1.061], [8.872, 7.432, 10.64], [7.472, 4.596, 8.064], [8.211, 14.159, 13.472], [1.53, 9.628, 4.257], [0.956, 0.013, 13.429], [14.459, 5.279, 8.384], [1.191, 5.786, 2.702], [6.017, 1.412, 10.235], [13.746, 5.408, 12.044], [11.043, 7.21, 6.935], [6.87, 8.516, 6.696], [0.048, 10.873, 0.177], [4.125, 6.683, 1.6], [11.317, 12.28, 1.707], [5.67, 12.619, 8.045], [5.06, 7.008, 5.012], [4.744, 6.604, 10.247], [3.121, 7.421, 7.195], [6.847, 7.19, 0.987], [10.594, 5.63, 0.724], [14.47, 8.097, 5.772], [7.012, 12.491, 3.967], [3.533, 3.434, 7.202], [9.393, 14.48, 9.259], [2.694, 9.165, 13.209], [13.053, 13.889, 8.35], [4.635, 14.807, 0.92], [2.74, 3.227, 14.734]]}}, "structure_relaxed_by_dft": {"cubic_cell_side_angstrom": 15.068, "positions_angstrom": {"Ge": [[5.901, 13.5, 14.459], [10.709, 7.057, 4.141], [5.107, 3.908, 9.551], [12.864, 1.229, 6.597], [7.07, 6.915, 9.114], [12.432, 5.03, 6.699]], "In": [[7.251, 13.805, 11.005], [11.368, 4.691, 13.186], [0.631, 2.317, 9.168], [14.107, 14.424, 11.625], [13.643, 6.053, 1.224], [10.772, 9.831, 1.862]], "Sb": [[6.167, 0.394, 3.712], [5.244, 10.004, 12.463], [8.377, 2.254, 12.599], [13.163, 10.636, 12.663], [2.4, 12.855, 0.489], [4.561, 6.003, 13.819], [10.97, 13.013, 4.42], [1.191, 5.908, 6.119], [2.44, 8.738, 1.366], [3.315, 0.956, 11.972], [14.837, 13.41, 5.997], [14.44, 11.141, 2.752], [9.903, 2.77, 4.574], [8.39, 13.424, 6.913], [1.136, 3.024, 2.254], [5.945, 4.152, 5.697], [10.858, 12.084, 9.759], [7.042, 3.934, 1.726], [4.596, 0.613, 7.771], [4.702, 12.114, 5.546], [0.114, 2.897, 13.333], [14.771, 10.242, 8.691]], "Te": [[11.743, 13.167, 12.616], [12.212, 9.263, 10.401], [12.635, 4.246, 4.194], [9.442, 10.805, 7.535], [4.699, 3.036, 3.131], [9.01, 11.257, 13.709], [8.44, 10.935, 10.96], [9.773, 4.778, 10.867], [0.76, 13.76, 2.553], [13.36, 1.927, 10.72], [1.632, 8.477, 9.863], [7.008, 7.292, 13.255], [8.427, 5.176, 4.344], [4.486, 12.883, 12.314], [8.959, 9.176, 3.867], [10.841, 2.04, 13.955], [3.816, 10.206, 9.785], [2.221, 14.861, 9.621], [10.198, 8.51, 14.475], [0.273, 11.834, 11.173], [6.07, 3.146, 14.086], [0.295, 1.916, 6.348], [7.313, 1.394, 6.234], [6.557, 11.022, 0.255], [8.597, 1.53, 2.149], [14.606, 7.468, 13.988], [12.963, 8.368, 2.875], [11.134, 2.922, 7.674], [12.899, 11.274, 5.584], [3.53, 14.668, 5.108], [4.085, 10.982, 2.138], [12.367, 0.399, 4.111], [2.281, 3.61, 11.2], [1.705, 12.0, 7.461], [13.685, 3.026, 0.94], [9.271, 7.498, 10.455], [7.508, 4.512, 8.22], [8.213, 14.593, 13.728], [1.505, 9.746, 4.266], [0.9, 15.025, 13.677], [14.508, 5.338, 8.36], [1.078, 5.792, 2.784], [5.951, 1.334, 10.432], [13.941, 5.429, 12.224], [11.154, 7.278, 6.815], [6.975, 8.58, 7.086], [0.401, 10.454, 0.142], [4.914, 6.587, 1.594], [11.468, 12.571, 1.655], [5.846, 12.867, 8.179], [5.25, 7.122, 5.339], [4.897, 6.453, 10.572], [3.168, 7.582, 7.315], [7.427, 7.8, 0.991], [10.775, 5.891, 0.582], [14.713, 8.344, 5.923], [7.121, 12.581, 4.155], [3.474, 3.442, 7.327], [9.524, 14.711, 9.41], [2.992, 8.605, 13.446], [13.033, 14.164, 8.103], [4.437, 14.964, 0.94], [2.515, 3.44, 14.911]]}}, "run_times": ["melt and quench on a learned NEP in LAMMPS, and an anneal on PET-MAD-S 1.6, 6 runs (97 to 103 atoms): 993 to 1,352 s each on 4 vCPUs (AMD EPYC).", "r²SCAN+rVV10 relaxation in VASP, 6 runs (97 to 103 atoms): 611 to 2,704 s each on 16 vCPUs (AMD EPYC, Intel Xeon).", "r²SCAN response to a field in VASP, 3 runs (97 to 103 atoms): 3,047 to 6,725 s each on 16 vCPUs (AMD EPYC, Intel Xeon).", "r²SCAN+rVV10 elastic constants in VASP, 6 runs (97 to 103 atoms): 1,007 to 2,270 s each on 16 vCPUs (AMD EPYC, Intel Xeon).", "HSE06 levels in VASP, 4 runs (97 to 103 atoms): 184 to 245 s each on 16 vCPUs (AMD EPYC, Intel Xeon).", "r²SCAN optical spectrum in VASP, 4 runs (97 to 103 atoms): 509 to 975 s each on 16 vCPUs (AMD EPYC, Intel Xeon).", "r²SCAN+rVV10 force constants in VASP (103 atoms): 616 s on 16 vCPUs (AMD EPYC).", "r²SCAN response to a field in VASP, with no result: 9,258 s on 16 vCPUs (AMD EPYC)."]}